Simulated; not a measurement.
{"formula": "Na2TiSi4O11·2H2O", "space_group": "P42_12", "property": "band gap", "method": {"name": "HSE06, without phonons or spin–orbit coupling, but for the values that name the coupling", "program": "dft"}, "notes": ["HSE06's band edges were sought on its k-mesh, at points where the ground state's bands lie at or near their edges, and where its own levels pointed to a narrower gap. So a place that symmetry doesn't fix is usually taken from those bands, and is only rough.", "Coordinates of k are in the reciprocal axes of the conventional cell.", "The remaining notes are on the crystal's structure and ground state.", "A real form can lie above another if it is made at high pressure or temperature. DFT can also misrank two forms, as r²SCAN puts rutile above anatase, and hcp Co above bcc."], "values": {"band_gap_eV": 6.24, "gap_type": "indirect, but nearly direct", "valence_top_at": "M", "conduction_bottom_at": "R", "least_direct_gap_eV": 6.26, "least_direct_gap_at": "near k = (0.35, 0.35, 0)", "band_gap_with_spin_orbit_eV": 6.24}, "structure": {"cell": {"a": 7.354, "c": 10.679}, "sites": [["Na", "4d", 0, 0, 0.1672], ["Ti", "2c", 0, 0.5, 0.218], ["H", "8g", 0.1284, 0.2791, 0.0128], ["Si", "8g", 0.1792, 0.7424, 0.6458], ["O", "2c", 0, 0.5, 0.0572], ["O", "4e", 0.1493, 0.1493, 0], ["O", "4f", 0.2868, 0.2868, 0.5], ["O", "8g", 0.0383, 0.2481, 0.675], ["O", "8g", 0.1131, 0.7311, 0.2619]], "relaxed_in": "r²SCAN", "starting_structure": "a measured one from the Crystallography Open Database"}, "ground_state": {"method": "r²SCAN", "program": "dft", "energy_above_hull_meV_per_atom": 11, "band_gap_eV": 4.8, "magnetic_order": "none"}, "notes_on_the_results": {"notes": ["Spin–orbit coupling doesn't change the gap in r²SCAN on this structure, and so is taken not to change HSE06's.", "The remaining notes are on the crystal's structure and ground state.", "The crystal lies 11 meV per atom above another structure of this formula, a measured one (COD 9001637) in space group P2_1/c."], "on_the_method": {"known_error": "In our tests on 35 oxides of early transition metals to which it gave over 4 eV, HSE06's gap was always wider than the measured one, mostly an edge of absorption, by 1.0 eV on average."}}, "run_times": {"this_property": ["HSE06 single point with band energies (48 atoms, 8 k-points, bands at 6 k-points): 88 s on 16 vCPUs (AMD EPYC).", "r²SCAN+SOC single point with band energies (48 atoms, 3×3×3 k-mesh, with a search for the band edges over many further k-points): 2.8 min on 16 vCPUs (AMD EPYC).", "Together these used 68 vCPU-minutes.", "Of these, the runs added for a study of the band edges with spin–orbit coupling (methods run: r²SCAN+SOC) used 44 vCPU-minutes.", "A calculation may also rest on runs that weren't added for it."]}}